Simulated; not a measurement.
{"formula": "Be2C", "space_group": "Fm-3m", "property": "elastic stiffness", "method": {"name": "r²SCAN, from the stresses under strains of about 1% with the atoms relaxed, at 0 K", "program": "dft", "known_error": "In our tests of r²SCAN on semiconductors and insulators without moments, the bulk modulus was typically 6% from the measured one (167 crystals), and the shear modulus 4%, mostly too high (57)."}, "notes": ["The constants are the independent ones, in Voigt's notation.", "The first three moduli are a polycrystal's, as Hill's means of Reuss's and Voigt's bounds, and they give the sound speeds and the Debye temperature. The hydrostatic bulk modulus is a single crystal's, in the limit of zero pressure. The minimum conductivity is Cahill's estimate of what vibrations alone would carry in the same solid fully disordered, at high temperature, and isn't the crystal's.", "An elastically stable crystal can still have unstable vibrations.", "The remaining notes are on the crystal's structure and ground state.", "The gap in r²SCAN is typically 20 to 30% too narrow, by our tests."], "structure": {"cell": {"a": 4.321}, "sites": [["Be", "8c", 0.25, 0.25, 0.25], ["C", "4a", 0, 0, 0]], "relaxed_in": "r²SCAN", "starting_structure": "a measured one from the Crystallography Open Database"}, "values": {"bulk_modulus_GPa": 207, "shear_modulus_GPa": 243, "young_modulus_GPa": 524, "poisson_ratio": 0.08, "elastically_stable": true, "elastic_constants_GPa": {"C11": 606, "C12": 7.5, "C44": 211}, "density_g_per_cm3": 2.47, "hydrostatic_bulk_modulus_GPa": 207, "bulk_modulus_bounds_GPa": [207, 207], "shear_modulus_bounds_GPa": [239, 246], "universal_anisotropy_index": 0.15, "bulk_over_shear_modulus": 0.85, "young_moduli_along_x_y_z_GPa": [606, 606, 606], "linear_compressibilities_along_x_y_z_per_TPa": [1.61, 1.61, 1.61], "longitudinal_sound_speed_km_per_s": 14.6, "transverse_sound_speed_km_per_s": 9.91, "mean_sound_speed_km_per_s": 10.8, "debye_temperature_K": 1705, "minimum_lattice_thermal_conductivity_W_per_m_K": 5.4}, "measured": ["Measured: Poisson's ratio 0.1.", "Measured: Poisson's ratio 0.1 (ceramic, 298 K, hot pressed, 92% dense, 90-96% pure).", "Measured: Young's modulus 314.4 GPa (CaF2 type).", "Measured: Young's modulus 313.81 GPa (293 K).", "Measured: Young's modulus 310 GPa (fibre, tensile modulus).", "Measured: density 2.437 g/cm³ (CaF2 type, X-ray).", "Measured: density 2.44 g/cm³ (given as specific gravity).", "Measured: density 2.43 g/cm³ (antifluorite)."], "ground_state": {"method": "r²SCAN", "program": "dft", "energy_above_hull_meV_per_atom": 0, "magnetic_order": "none"}, "run_times": {"this_property": ["r²SCAN relaxation in a fixed cell for the elastic constants, 2 runs (3 atoms, 10×10×10 k-mesh, 3 steps): 6 to 17 s each on 4 vCPUs."]}}